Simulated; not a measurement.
{"formula": "Rb3U3TiS8", "space_group": "R-3m", "property": "orbital make-up of the electronic states", "method": {"name": "r²SCAN+rVV10, with Löwdin's projections of the states", "program": "our DFT code", "known_error": "In our tests on 61 crystals, our DFT code and VASP agreed within 0.05 eV on a centre and 1 point on a share nine times in ten, but another choice of orbitals often changes a share by 10 to 60% of itself, and typically moves a centre by 0.1 eV, or by 0.3 for an early metal's d and 0.7 for a metal's p."}, "notes": ["Our DFT code projects the states on free atoms' orbitals, made orthogonal by Löwdin's method, and our own script averages over energy, so counts and shares are approximate.", "A shell's centre is the mean energy of the middle 80% of its filled states, over all its element's atoms, and its marks are the means around their 10% and 90% points. Its count includes its share of the bonds, so a formally empty shell has one too.", "Energies are from the Fermi level, and states are counted down to −12 eV, or −17 for Rb 4p, U 6d, Ti 3d and S 3p. A shell may have gaps between its marks, so its centre is a mean and needn't be a level. Weight in a distant band can pull a mark far out, and the centre too.", "In reality the 5f states of U are much changed by spin–orbit coupling and by correlation, which are left out, so their figures are only a rough guide.", "Densities of states are of both spins, and are converged to about 5%, except beside narrow peaks and in dips. Those at the Fermi level are averaged over about 0.1 eV, so beside a steep edge they take in its tail.", "The empty d shell of Rb isn't projected on, though those of Ca, Sr and Ba are. So the other atoms' figures take in part of that weight, and can read up to about a fifth higher than they would beside one of those three.", "The rest of the states lies in shells that aren't named, such as most elements' outer s, or in no orbital, as between the atoms. Most metals' empty p shells aren't projected on, so their neighbours' counts and shares take in part of that weight.", "The d shell of U is wide enough to take in part of the neighbours' states, so its weight in the filled states and at the Fermi level can be too high.", "These states are calculated without spin–orbit coupling, which would split Rb 4p.", "The remaining notes are on the crystal's structure and ground state.", "A partly filled 5f shell has several states in r²SCAN, and a calculation can end in one that is up to 0.1 eV per atom above the lowest, with another gap and another ranking of the magnetic orders.", "The ground state's moments on uranium are the spins alone, without the orbital moments that spin–orbit coupling brings. The real moments on uranium, and their order, may be quite different, or they may vanish.", "r²SCAN puts the filled 5f levels of uranium too high and the empty ones too low, which can close a gap, and then makes its magnetic order unreliable.", "Without a U, r²SCAN+rVV10 can turn an insulating sulfide or selenide with moments into a metal, as r²SCAN did GaV₄S₈ in our tests, though most such metals had no gap in HSE06 either.", "r²SCAN+rVV10 can give a metal moments that are too large, or that the real one lacks, and can choose the wrong order."], "caution": "The crystal's structure or ground state is in some doubt; see the notes after the results.", "structure": {"cell": {"a": 7.96, "c": 23.199}, "sites": [["Rb", "9d", 0.5, 0, 0.5], ["U", "9e", 0.5, 0, 0], ["Ti", "3a", 0, 0, 0], ["S", "6c", 0, 0, 0.2678], ["S", "18h", 0.1584, 0.8416, 0.0612]], "relaxed_in": "r²SCAN+rVV10", "starting_structure": "a calculated one from the Alexandria database"}, "values": {"filled_shells": {"Rb 4p": {"electrons_per_atom": 6.0, "centre_eV": -12.26, "lower_mark_eV": -12.9, "upper_mark_eV": -12.0}, "U 6d": {"electrons_per_atom": 2.2, "centre_eV": null, "lower_mark_eV": null, "upper_mark_eV": -2.3}, "U 5f": {"electrons_per_atom": 3.0, "centre_eV": -0.9, "lower_mark_eV": -3.2, "upper_mark_eV": -0.3}, "Ti 3d": {"electrons_per_atom": 2.6, "centre_eV": -2.15, "lower_mark_eV": -5.7, "upper_mark_eV": -0.2}, "S 3p": {"electrons_per_atom": 4.7, "centre_eV": -3.65, "lower_mark_eV": -4.8, "upper_mark_eV": -2.7}}, "states_at_the_fermi_level_per_eV_per_atom": 0.29, "mean_states_per_eV_per_atom_in_ranges_from_the_fermi_level": {"−1.5 to 0 eV": 0.4, "−0.3 to 0 eV": 0.46, "0 to 0.3 eV": 0.24, "0 to 1.5 eV": 0.75}, "shares_at_the_fermi_level_percent": {"U 5f": 42, "Ti 3d": 26, "U 6d": 18, "S 3p": 10, "the rest": 5}, "states_at_the_fermi_level_per_eV_per_atom_of_its_element": {"U 6d": 0.25, "U 5f": 0.6, "Ti 3d": 1.11, "S 3p": 0.052}}, "ground_state": {"method": "r²SCAN+rVV10", "program": "our DFT code", "energy_above_hull_meV_per_atom": 33, "magnetic_order": "ferromagnetic", "kind_of_order_is_decided_in_this_method": false}, "notes_on_the_results": {"notes": ["Part of U 6d lies far down, among the s bands, which pull its lower mark down to −13.5 eV, and can pull its centre too, which comes out at −5.43 eV, so neither is given as a value.", "Within 1.5 eV of the Fermi level the density of states, per eV and atom and averaged over about 0.1 eV, is highest (1.50) at +1.30 eV. Unaveraged, it is under 0.002, as in a gap or a very light band, from about −2.33 to −0.88 eV.", "The remaining notes are on the crystal's structure and ground state.", "The magnetic order is undecided, since the lowest states are too close to rank with confidence.", "The Ti ions lie on a symmetry axis and, by a rough count from the net moment, may have their d level partly filled, and no run started from a Jahn–Teller distortion that alternates from ion to ion. So r²SCAN+rVV10 could have missed a gap that needs such a distortion, or an order of the orbitals or charges."]}, "run_times": {"this_property": ["Our DFT code, r²SCAN+rVV10 single point with density of states (15 atoms, 6×6×6 k-mesh, 10×10×10 k-mesh for the density of states, spin-polarised): 3.7 min on 16 vCPUs (Intel Xeon)."]}}